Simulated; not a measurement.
{"formula": "TiRh4Al5", "space_group": "P4/mmm", "property": "magnetic moments under pressure", "method": {"name": "r²SCAN, from cells of slightly less and more volume with the shape and atoms relaxed, at 0 K", "program": "dft", "known_error": "In our tests of r²SCAN on three strongly magnetic metals, the net moment's fall with pressure was within 12% of the measured one in two of them, but three times too small in YFe₂, and in 29 crystals whose d ln m/d ln V was 1 or more, another meta-GGA found no magnetic order in half, and typically differed by a factor of two in the rest."}, "caution": "The crystal's structure or ground state is in some doubt; see the notes after the results.", "values": {"log_moment_slope_with_log_volume": 8.32, "hydrostatic_bulk_modulus_GPa": 178}, "structure": {"cell": {"a": 2.957, "c": 15.796}, "sites": [["Ti", "1a", 0, 0, 0], ["Rh", "2g", 0, 0, 0.2151], ["Rh", "2g", 0, 0, 0.4052], ["Al", "1d", 0.5, 0.5, 0.5], ["Al", "2h", 0.5, 0.5, 0.1197], ["Al", "2h", 0.5, 0.5, 0.309]], "relaxed_in": "r²SCAN", "starting_structure": "a calculated one from the Alexandria database"}, "ground_state": {"method": "r²SCAN", "program": "dft", "energy_above_hull_meV_per_atom": 26, "magnetic_order": "antiferromagnetic"}, "notes_on_the_results": {"notes": ["With 2% less and more volume (steps of 0.02 in ln V), and the shape and atoms relaxed, in the same magnetic order, the pressure changes by +3.71 and −3.39 GPa, which is a bulk modulus of 178 GPa. Each 1% of volume changes a by 0.28% and c by 0.45%.", "The integral of the spin density's size, which is 0.07 μB per atom, changes by −17.39% when squeezed and by +15.90% when stretched, so d ln m/d ln V is 8.32.", "The remaining notes are on the crystal's structure and ground state.", "Only some starts reach its moments, and DFT often gives such a metal moments that the real one lacks, so this one's may not be real."]}, "run_times": {"this_property": ["r²SCAN relaxation in a fixed cell, 5 runs (20 atoms, 324 k-points, spin-polarised): from 22 s to 67 s (both of those: 2 steps) on 16 vCPUs (Intel Xeon), summing to 3.4 min."]}}